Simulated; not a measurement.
{"formula": "Ba2V2O5", "space_group": "P4/mmm", "property": "lattice thermal conductivity", "of": {"temperature_K": 300}, "method": {"name": "harmonic phonons by finite displacements in r²SCAN+U", "program": "Our DFT code for the forces and phonopy 4.13 for the interpolation, with our own scripts for the force constants and sums", "known_error": "In our tests of r²SCAN, 11 of 136 crystals with a measured structure had an imaginary mode, and in 7 crystals whose lowest mode was at 20i to 73i cm⁻¹, VASP's lay within 9 cm⁻¹ of it."}, "notes": ["The electrons are smeared by 0.15 eV, which weakens any anomaly that comes from the Fermi surface.", "r²SCAN can invent an imaginary mode in a magnetic metal: in our test it gave a stable ferromagnet (hcp Co) a large one, in two programs.", "The k-points can move a metal's low modes far: in our tests a denser mesh raised one by half in one metal, and made a large imaginary one real in another.", "The spectrum is that of this magnetic state, and weak moments that the real metal lacks could hide an instability.", "The remaining notes are on the crystal's structure and ground state.", "r²SCAN+U can choose the wrong magnetic order, or give one to a crystal that really has none."], "caution": "Some of these results are doubtful; see the notes after them.", "structure": {"cell": {"a": 3.963, "c": 8.208}, "sites": [["Ba", "1a", 0, 0, 0], ["Ba", "1b", 0, 0, 0.5], ["V", "2h", 0.5, 0.5, 0.2369], ["O", "1c", 0.5, 0.5, 0], ["O", "4i", 0, 0.5, 0.2685]], "relaxed_in": "r²SCAN+U (U = 1 eV on V)", "starting_structure": "a calculated one from the Materials Project"}, "values": {"conductivity_W_per_m_K": null}, "ground_state": {"method": "r²SCAN+U", "program": "our DFT code", "energy_above_hull_meV_per_atom": 105, "magnetic_order": "antiferromagnetic"}, "notes_on_the_results": {"notes": ["No conductivity was calculated, since the Boltzmann equation needs every phonon to be real.", "The imaginary modes weren't calculated again with more k-points, although too few can make one where the bands are steep.", "There are imaginary modes at 2 of the 6 wavevectors that were calculated. The lowest calculated mode is 430i cm⁻¹ at Z. It has 72% of its kinetic energy on O and 28% on V, and moves the atoms mostly perpendicular to c. O moves furthest. So the crystal, as calculated, would distort at 0 K.", "The remaining notes are on the crystal's structure and ground state.", "Another structure of this formula, one from the Materials Project in space group Cmme, lies 10 meV per atom below the crystal.", "The lowest calculated mixture of competing phases rests on the fitted energy of V, with which that metal's compounds are usually off by 0.1 eV for each of its atoms, and seldom by over 0.3. Alloys and other metal-rich compounds of V are left out in r²SCAN+U, and one of them might lower the mixture.", "The crystal comes out as a metal with its U, which suits insulators: a U favours moments, and an order of charges or orbitals that would open a gap can be missed."]}, "run_times": {"this_property": ["Our DFT code, r²SCAN+U single point (9 atoms, 512 k-points, spin-polarised): 49 s on 4 vCPUs (AMD EPYC).", "Our DFT code, r²SCAN+U single point, 30 runs (spin-polarised): from 60 s (9 atoms, 512 k-points) to 3.1 min (18 atoms, 256 k-points) on 16 vCPUs (AMD EPYC), summing to 64 min.", "phonopy, phonon spectrum and thermal properties from given force constants (9 atoms): 2 s on 4 vCPUs (AMD EPYC).", "phonopy, phonon density of states from given force constants (9 atoms): 2 s on 4 vCPUs (AMD EPYC).", "Together these used 17 vCPU-hours."]}}